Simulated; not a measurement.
{"series": "Exchange of Cl in AlEt2Cl with a co-reactant, in the gas", "what_changes": "the co-reactant", "about": "These values are gathered from the members' own records, and the series may have further members that aren't given here. A pair of members is compared in the methods that have both. The methods disagree on it if two put it in opposite orders, each by more than any stated margin, and it's otherwise too close to tell if one is within that margin. Signs are counted likewise. A percentage is null where the mean size is within the margin. Agreement between methods doesn't show that they're right.", "quantities": [{"quantity": "the reaction's enthalpy at 298 K, in kJ/mol", "methods_and_checks": ["Single points, in Gaussian bases, on PBE0-D3(BJ) structures, with shared vibrational and spin–orbit terms. CCSD(T) is in a triple-zeta basis, with MP2's correction to quadruple zeta. A member may never have been made. The check that follows covers only the members that are marked as within it. On 30 measured exchange enthalpies (nearly all the mean, per ligand, of replacing all of a centre's halides, methyls or hydrides with HF or water), ωB97M-V is off by a mean of 5 kJ/mol (11%), and passes the marks that were set beforehand."], "members": [{"member": "HF, which leaves F on the centre and gives H–Cl", "note": "It's within the check.", "ωB97M-V": -19.9, "PBE0-D3(BJ)": -13.8, "r²SCAN-D4": -21.0, "ωB97M(2)": -19.9, "CCSD(T)": -21.5}, {"member": "NH3, which leaves NH2 on the centre and gives H–Cl", "ωB97M-V": 73.4, "PBE0-D3(BJ)": 76.5, "r²SCAN-D4": 74.7, "ωB97M(2)": 72.9, "CCSD(T)": 71.2}, {"member": "H2O, which leaves OH on the centre and gives H–Cl", "ωB97M-V": 31.3, "PBE0-D3(BJ)": 36.3, "r²SCAN-D4": 31.0, "ωB97M(2)": 30.8, "CCSD(T)": 29.4}], "agreement": {"margin": 4.0, "all methods": {"on_each_member's_sign": {"agree": 3, "disagree": 0}, "on_each_pair's_order": {"agree": 3, "disagree": 0}}, "PBE0-D3(BJ) against ωB97M-V": {"on_each_member's_sign": {"agree": 3, "disagree": 0}, "on_each_pair's_order": {"agree": 3, "disagree": 0}, "mean_difference": 4.73, "mean_absolute_difference_as_percent_of_the_mean_size": 11.4, "mean_absolute_difference_in_changes_between_members_as_percent_of_their_mean_size": 3.2}, "r²SCAN-D4 against ωB97M-V": {"on_each_member's_sign": {"agree": 3, "disagree": 0}, "on_each_pair's_order": {"agree": 3, "disagree": 0}, "mean_difference": -0.0333, "mean_absolute_difference_as_percent_of_the_mean_size": 2.2, "mean_absolute_difference_in_changes_between_members_as_percent_of_their_mean_size": 2.6}, "ωB97M(2) against ωB97M-V": {"on_each_member's_sign": {"agree": 3, "disagree": 0}, "on_each_pair's_order": {"agree": 3, "disagree": 0}, "mean_difference": -0.333, "mean_absolute_difference_as_percent_of_the_mean_size": 0.8, "mean_absolute_difference_in_changes_between_members_as_percent_of_their_mean_size": 0.5}, "CCSD(T) against ωB97M-V": {"on_each_member's_sign": {"agree": 3, "disagree": 0}, "on_each_pair's_order": {"agree": 3, "disagree": 0}, "mean_difference": -1.9, "mean_absolute_difference_as_percent_of_the_mean_size": 4.6, "mean_absolute_difference_in_changes_between_members_as_percent_of_their_mean_size": 0.6}}}, {"quantity": "the saddle point's enthalpy over the separate reactants at 298 K, in kJ/mol", "methods_and_checks": ["Single points, in Gaussian bases, on PBE0-D3(BJ) structures, with shared vibrational and spin–orbit terms. CCSD(T) is in a triple-zeta basis, with MP2's correction to quadruple zeta. A member may never have been made. The check that follows covers only the members that are marked as within it. A check on 9 measured activation energies (of β-hydride elimination from alkyls of B, Al and Ga, and of the decay of SiH4, Si2H6 and GeH4) missed its marks, as only 5 gave a saddle in PBE0. With ωB97M-V added for such saddles, 9 of the same cases give one, and ωB97M-V is off by a mean of 10 kJ/mol (6.3%), and most on Si2H6, whose saddle lies under its products. Its changes between like molecules are 83% off, and too few are clear for a verdict. Any complex of the two reactants isn't calculated here. Where a Lewis acid meets a base such as NH3 or H2O, the barrier from their complex can be higher by 100 kJ/mol or more."], "members": [{"member": "HF, which leaves F on the centre and gives H–Cl", "note": "The saddle lies below the separate reactants, which first bind to each other. In enthalpy the saddle lies below the separate products, so parting those takes more than this barrier.", "ωB97M-V": -38.9, "PBE0-D3(BJ)": -42.4, "r²SCAN-D4": -53.7, "ωB97M(2)": -34.3, "CCSD(T)": -33.5}, {"member": "H2O, which leaves OH on the centre and gives H–Cl", "note": "PBE0-D3(BJ) gave no saddle here that could be followed down to both sides, so for this barrier the structures and vibrations of the saddle and the reactants are ωB97M-V's. The saddle lies below the separate reactants, which first bind to each other. In enthalpy the saddle lies below the separate products, so parting those takes more than this barrier.", "ωB97M-V": -1.7, "PBE0-D3(BJ)": -3.3, "r²SCAN-D4": -10.5, "ωB97M(2)": 1.1, "CCSD(T)": 0.7}], "agreement": {"margin": 4.0, "all methods": {"on_each_member's_sign": {"agree": 1, "disagree": 0, "too_close_to_tell": 1}, "on_each_pair's_order": {"agree": 1, "disagree": 0}}, "PBE0-D3(BJ) against ωB97M-V": {"on_each_member's_sign": {"agree": 1, "disagree": 0, "too_close_to_tell": 1}, "on_each_pair's_order": {"agree": 1, "disagree": 0}, "mean_difference": -2.55, "mean_absolute_difference_as_percent_of_the_mean_size": 12.6, "mean_absolute_difference_in_changes_between_members_as_percent_of_their_mean_size": 5.1}, "r²SCAN-D4 against ωB97M-V": {"on_each_member's_sign": {"agree": 1, "disagree": 0, "too_close_to_tell": 1}, "on_each_pair's_order": {"agree": 1, "disagree": 0}, "mean_difference": -11.8, "mean_absolute_difference_as_percent_of_the_mean_size": 58.1, "mean_absolute_difference_in_changes_between_members_as_percent_of_their_mean_size": 16.1}, "ωB97M(2) against ωB97M-V": {"on_each_member's_sign": {"agree": 1, "disagree": 0, "too_close_to_tell": 1}, "on_each_pair's_order": {"agree": 1, "disagree": 0}, "mean_difference": 3.7, "mean_absolute_difference_as_percent_of_the_mean_size": 18.2, "mean_absolute_difference_in_changes_between_members_as_percent_of_their_mean_size": 4.8}, "CCSD(T) against ωB97M-V": {"on_each_member's_sign": {"agree": 1, "disagree": 0, "too_close_to_tell": 1}, "on_each_pair's_order": {"agree": 1, "disagree": 0}, "mean_difference": 3.9, "mean_absolute_difference_as_percent_of_the_mean_size": 19.2, "mean_absolute_difference_in_changes_between_members_as_percent_of_their_mean_size": 8.1}}}]}